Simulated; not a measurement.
{"formula": "MgRuO4", "space_group": "P2_1/c", "property": "plasma frequency and Fermi velocity", "method": {"name": "r²SCAN", "program": "The DFT code and BoltzTraP2 26.3.1", "known_error": "In our tests on 28 metals, its plasma frequencies missed the measured ones by 13% in the median and were mostly too high, most of all in the magnets Fe and FeSn, at 1.7 and 2.6 times the measured."}, "notes": ["BoltzTraP2 interpolated the bands from 598 irreducible k-points. The sums over the Fermi surface are at 300 K, without spin–orbit coupling. The plasma frequency is Drude's, unscreened. All electrons are taken to have one mean free path λ, which isn't calculated. Correlations that make electrons heavier are left out.", "These are the figures of the magnetic order that is given, and can change much with that order.", "The remaining notes are on the crystal's structure and ground state.", "Without a U, r²SCAN can turn an insulating oxide or halide with moments into a metal.", "r²SCAN can give a metal moments that are too large, or that the real one lacks, and can choose the wrong order."], "caution": "Some of these results are doubtful; see the notes after them.", "values": {"plasma_frequency_eV": 0.67, "rms_fermi_velocity_1e5_m_per_s": 1.3, "resistivity_times_mean_free_path_1e-16_ohm_m2": 164, "lowest_plasma_frequency_eV": 0.58, "highest_plasma_frequency_eV": 0.78, "resistivity_times_mean_free_path_along_best_axis_1e-16_ohm_m2": 116, "resistivity_times_mean_free_path_along_worst_axis_1e-16_ohm_m2": 236}, "structure": {"cell": {"a": 5.537, "b": 4.589, "c": 5.499, "beta": 113.35}, "sites": [["Mg", "2a", 0, 0, 0], ["Ru", "2d", 0.5, 0, 0.5], ["O", "4e", 0.1834, 0.1909, 0.369], ["O", "4e", 0.3542, 0.7242, 0.6712]], "relaxed_in": "r²SCAN", "starting_structure": "a calculated one from the Alexandria database"}, "ground_state": {"method": "r²SCAN", "program": "dft", "energy_above_hull_meV_per_atom": 67, "magnetic_order": "antiferromagnetic"}, "notes_on_the_results": {"notes": ["The plasma frequency is 0.78 eV at 19° from c, 0.63 at 19° from the normal to the bc plane and 0.58 along b, with a root mean square of 0.67. On their own k-mesh, these sums have 0.11 states per eV and atom at the Fermi level.", "The resistivity times λ is 116 × 10⁻¹⁶ Ω m² at 6° from c, 182 along b and 236 at 6° from the normal to the bc plane, with a harmonic mean of 164.", "In this method it has few carriers, whose number rests on a slight overlap of the bands, so these figures are only rough.", "The remaining notes are on the crystal's structure and ground state.", "The ground state leaves out spin–orbit coupling, which is strong on Ru, and can change or remove the moments, and with them the order and any gap."]}, "run_times": {"this_property": ["r²SCAN single point with band energies, 6 runs (24 atoms, 360 k-points, spin-polarised): from 26 s (bands at 95 k-points) to 58 s (bands at 320 k-points) on 16 vCPUs (AMD EPYC), summing to 4.8 min.", "BoltzTraP2, band interpolation and Boltzmann transport, 3 runs (24 atoms, 12 bands): from 3 s (95 irreducible k-points) to 4 s (598 irreducible k-points) on 4 vCPUs (AMD EPYC), summing to 10 s.", "Together these used 77 vCPU-minutes."]}}